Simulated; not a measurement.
{"formula": "Y2AlSi2", "space_group": "P4/mbm", "property": "plasma frequency and Fermi velocity", "method": {"name": "r²SCAN", "program": "The DFT code and BoltzTraP2 26.3.1", "known_error": "In our tests on 28 metals, its plasma frequencies missed the measured ones by 13% in the median and were mostly too high, most of all in the magnets Fe and FeSn, at 1.7 and 2.6 times the measured."}, "notes": ["BoltzTraP2 interpolated the bands from 270 irreducible k-points. The sums over the Fermi surface are at 300 K, without spin–orbit coupling. The plasma frequency is Drude's, unscreened. All electrons are taken to have one mean free path λ, which isn't calculated. Correlations that make electrons heavier are left out."], "structure": {"cell": {"a": 6.855, "c": 4.31}, "sites": [["Y", "4g", 0.1782, 0.6782, 0], ["Al", "2b", 0, 0, 0.5], ["Si", "4h", 0.377, 0.877, 0.5]], "relaxed_in": "r²SCAN", "starting_structure": "a calculated one from the Alexandria database"}, "values": {"plasma_frequency_eV": 3.4, "rms_fermi_velocity_1e5_m_per_s": 5.48, "resistivity_times_mean_free_path_1e-16_ohm_m2": 24.3, "lowest_plasma_frequency_eV": 3.23, "highest_plasma_frequency_eV": 3.7, "resistivity_times_mean_free_path_along_best_axis_1e-16_ohm_m2": 19.8, "resistivity_times_mean_free_path_along_worst_axis_1e-16_ohm_m2": 27.5}, "ground_state": {"method": "r²SCAN", "program": "dft", "energy_above_hull_meV_per_atom": 9, "magnetic_order": "none"}, "notes_on_the_results": {"notes": ["The plasma frequency is 3.23 eV in the ab plane and 3.70 along c, with a root mean square of 3.40. On their own k-mesh, these sums have 0.30 states per eV and atom at the Fermi level.", "The resistivity times λ is 27.5 × 10⁻¹⁶ Ω m² in the ab plane and 19.8 along c, with a harmonic mean of 24.3.", "The remaining notes are on the crystal's structure and ground state.", "The crystal lies 9 meV per atom above another structure of this formula, a measured one (COD 1526746) in space group Immm."]}, "run_times": {"this_property": ["r²SCAN single point with band energies (10 atoms, 216 k-points, bands at 48 k-points): 13 s on 4 vCPUs (AMD EPYC).", "r²SCAN single point with band energies, 4 runs (10 atoms, 216 k-points): from 9 s (bands at 110 k-points) to 10 s (bands at 320 k-points) on 16 vCPUs (AMD EPYC), summing to 39 s.", "BoltzTraP2, band interpolation and Boltzmann transport, 3 runs (10 atoms, 5 bands): from 4 s (110 irreducible k-points) to 7 s (270 irreducible k-points) on 4 vCPUs (AMD EPYC), summing to 16 s.", "Together these used 12 vCPU-minutes."]}}